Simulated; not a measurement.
{"formula": "AgH4Te", "space_group": "C2/m", "property": "relaxed structure and formation energy", "method": {"name": "r²SCAN+rVV10", "program": "dft", "known_error": "On layered crystals in our tests, it missed measured formation enthalpies by 0.08 eV per atom and volumes by 1.9% on average. Its competing phases and elements may have used any of our builds. Put on one zero, their energies agreed within 0.13 meV per atom in nine of ten, but about one magnetic run in fifty ended in another state."}, "notes": ["DFT took every step of the relaxation. No distortion of lower symmetry was looked for, except any that an order of spins or orbitals brings, so the crystal may be unstable against one.", "The values with spin–orbit coupling rest on a further run, with no atom moved. All the others leave it out.", "The hull is built from a list of measured and predicted phases of these elements, in the same method. Most of those were relaxed by a learned potential and then loosely by DFT, which in a few left the potential's cell as it was.", "In our tests the cohesive energies of 22 transition metals missed by 0.4 eV per atom on average, and a compound carries its elements' errors in proportion.", "The formation energy leaves out zero-point energy, which matters with so much hydrogen.", "A label such as H1 counts that element's sites, in the structure's order.", "The formation energy is relative to fcc Ag, H₂ molecules and trigonal Te.", "Our list of phases has no other structure of this formula, so none was compared.", "r²SCAN+rVV10 puts Cu's and Ag's filled d levels too high, so such a compound's gap is typically 0.6 to 1.1 eV too narrow, and can close."], "caution": "Some of these results are doubtful; see the notes after them.", "values": {"formation_energy_eV_per_atom": 0.044, "energy_above_hull_meV_per_atom": 68, "cohesive_energy_eV_per_atom": 2.46, "band_gap_eV": 0.2, "gap_is_direct": false, "least_direct_gap_eV": 0.66, "density_g_per_cm3": 4.24, "volume_Å3_per_atom": 15.62, "magnetic_order": "none", "formation_energy_with_spin_orbit_eV_per_atom": 0.046, "band_gap_with_spin_orbit_eV": 0.18, "least_direct_gap_with_spin_orbit_eV": 0.61, "dimensions_of_bonding": 2, "is_polar": false, "nearest_neighbours_Å": {"H–H": 0.75, "Ag–H": 2.49, "Te–Te": 2.77}, "neighbours": {"Ag": "2 H at 2.49 and 2.52 Å (177° apart), 3 Te (2 at 2.80 and 1 at 2.94 Å) and 2 Ag at 2.82 Å", "H1": "1 H at 0.75 Å", "H2": "1 H at 0.75 Å and 1 Ag at 2.49 Å", "H3": "1 H at 0.75 Å and 1 Ag at 2.52 Å", "H4": "1 H at 0.75 Å", "Te": "1 Te at 2.77 Å and 3 Ag (2 at 2.80 and 1 at 2.94 Å)"}, "lowest_mixture_of_other_formulas": [{"formula": "H2", "space_group": "I4/mmm", "share_of_atoms": 0.667, "formation_energy_eV_per_atom": -0.004, "structure_is_from": "the Materials Project"}, {"formula": "Ag2Te", "space_group": "P2_1/c", "share_of_atoms": 0.25, "formation_energy_eV_per_atom": -0.081, "structure_is_from": "the Materials Project"}, {"formula": "Te", "share_of_atoms": 0.083}], "energy_above_that_mixture_meV_per_atom": 68}, "structure": {"cell": {"a": 11.56, "b": 4.782, "c": 8.001, "beta": 122.02}, "sites": [["Ag", "4i", 0.1746, 0, 0.4523], ["H", "4i", 0.1129, 0, 0.0189], ["H", "4i", 0.158, 0, 0.129], ["H", "4i", 0.2065, 0, 0.7889], ["H", "4i", 0.2699, 0, 0.8899], ["Te", "4i", 0.473, 0, 0.6493]], "relaxed_in": "r²SCAN+rVV10", "before_relaxation": {"source": "a calculated one from the Alexandria database", "space_group": "P-1", "cell": {"a": 4.821, "b": 6.267, "c": 7.293, "alpha": 74.02, "beta": 73.89, "gamma": 67.83}, "sites": [["Ag", "2i", 0.1769, 0.1063, 0.0498], ["H", "2i", 0.152, 0.3723, 0.6979], ["H", "2i", 0.1944, 0.8446, 0.3764], ["H", "2i", 0.201, 0.7749, 0.4787], ["H", "2i", 0.2258, 0.3558, 0.5947], ["Te", "2i", 0.4602, 0.698, 0.8524]]}}, "notes_on_the_results": {"notes": ["With a gap as narrow as this crystal's, r²SCAN+rVV10 can put the wrong valley lowest, as it does in Ge.", "The crystal's relaxation began in space group P-1 with 12 atoms in the primitive cell, and ended within 0.03 Å of the higher symmetry of space group C2/m.", "Through its 2 H and 3 Te, Ag shares edges with 2 Ag, and corners with 2 Ag (Ag–Te–Ag 118°).", "The strongest bonds, judged by their lengths, form layers, and the shortest contact between those is H–H at 2.46 Å.", "No moments survive from a start with parallel spins.", "The band gap is indirect, from the zone-boundary point k = (1, 0, 0) to the zone-boundary point k = (0, 0, 0.5). The least direct gap lies at a point near k = (0.88, 0, −0.13). Here k is in the reciprocal axes of the conventional cell."]}, "run_times": {"relaxation_and_ground_state": ["The learned potential PET-MAD, first guess at the structure, which DFT may not use (12 atoms): 20 s on 4 vCPUs (Intel Xeon).", "r²SCAN+rVV10 single point, 6 runs (12 atoms): from 5 s (60 k-points, spin-polarised) to 8 s (240 k-points) on 16 vCPUs (Intel Xeon), summing to 39 s.", "r²SCAN+rVV10 single point, 2 runs (12 atoms, 72 k-points): 10 s and 11 s (light settings) on 4 vCPUs (Intel Xeon).", "r²SCAN+rVV10 relaxation, 6 runs (12 atoms): from 7 s (90 k-points, 2 steps) to 70 s (90 k-points, 20 steps) on 16 vCPUs (Intel Xeon), summing to 2.2 min.", "r²SCAN+rVV10 single point with band energies, 3 runs (12 atoms, 140 k-points): from 5 s (bands at 60 k-points) to 8 s (bands at 358 k-points) on 16 vCPUs (Intel Xeon), summing to 18 s.", "r²SCAN+rVV10+SOC single point with band energies (12 atoms, 72 k-points, bands at 14 k-points): 8 s on 16 vCPUs (Intel Xeon).", "Together these used 56 vCPU-minutes."]}}